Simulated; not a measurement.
{"formula": "YCo2As2", "space_group": "I4/mmm", "property": "electric field gradients and quadrupole couplings", "method": {"name": "r²SCAN", "program": "dft", "known_error": "In our tests on 74 crystals, none a known magnet or with a U, 83 quadrupole couplings lay typically 10% from the measured ones, but small ones can be far off, and in four salts with nearly degenerate d orbitals Fe's Mössbauer splittings were mostly 1.6 to 3 times too large."}, "notes": ["The gradients are for atoms at rest. Vzz is the tensor's principal value of largest size. A coupling is the size of eQVzz/h, for the isotope's tabulated quadrupole moment Q (Stone, IAEA, INDC(NDS)-0833, 2021).", "The gradients are those of the magnetic state, whose order, uneven filling of the orbitals or slight distortion can give a site a gradient or an asymmetry that the structure's symmetry forbids. Where it makes a site's atoms differ, the largest is given. An NQR line leaves out the hyperfine field of that order, which would split it.", "The remaining notes are on the crystal's structure and ground state.", "r²SCAN puts the magnetic metals Cr, Fe and Co too low in energy beside many of their compounds, so one that has been made can seem unstable, most of all where that element is among its competing phases.", "r²SCAN can give a metal moments that are too large, or that the real one lacks, and can choose the wrong order."], "caution": "Some of these results are doubtful; see the notes after them.", "values": {"sites": {"Y": {"Vzz_1e21_V_per_m2": -2.12, "asymmetry": 0.0}, "Co": {"Vzz_1e21_V_per_m2": -2.8, "asymmetry": 0.0, "isotope": "59Co", "quadrupole_coupling_size_MHz": 28.4, "highest_NQR_line_MHz": 6.1}, "As": {"Vzz_1e21_V_per_m2": 13.4, "asymmetry": 0.0, "Vzz_axis": "along c", "isotope": "75As", "quadrupole_coupling_size_MHz": 100, "highest_NQR_line_MHz": 50.2}}}, "structure": {"cell": {"a": 3.988, "c": 9.867}, "sites": [["Y", "2a", 0, 0, 0], ["Co", "4d", 0, 0.5, 0.25], ["As", "4e", 0, 0, 0.368]], "relaxed_in": "r²SCAN", "starting_structure": "a calculated one from the Open Quantum Materials Database"}, "ground_state": {"method": "r²SCAN", "program": "dft", "energy_above_hull_meV_per_atom": 102, "magnetic_order": "ferromagnetic"}, "notes_on_the_results": {"notes": ["By Löwdin's projections, As's p orbital along the axis of Vzz holds 1.12 electrons, and the two across it 1.33 each on average. These counts move charge from anions to cations, so they compare only between sites with like neighbours, and to about 0.03 electron. In our tests such counts followed large changes of a gradient, but not always those of about 10%.", "At Y and Co, a coarser mesh of k-points may change the gradient by up to a quarter, or by 0.04 × 10²¹ V/m² where it is small."]}, "run_times": {"this_property": ["r²SCAN single point with electric field gradients (5 atoms, 5,400 k-points, spin-polarised): 36 s on 16 vCPUs (AMD EPYC).", "r²SCAN single point with electric field gradients (5 atoms, 2,304 k-points, spin-polarised): 58 s on 4 vCPUs (AMD EPYC).", "r²SCAN single point (5 atoms, 1,200 k-points, spin-polarised): 37 s on 4 vCPUs (AMD EPYC).", "Together these used 16 vCPU-minutes."]}}